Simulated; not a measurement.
{"formula": "Ca2OsH6", "space_group": "Fm-3m", "property": "band gap under pressure", "method": {"name": "r²SCAN, from cells of slightly less and more volume with the shape and atoms relaxed, at 0 K", "program": "dft", "known_error": "In our tests of r²SCAN on nine mostly stiff crystals without moments, the gap's dE/d ln V was on average 1.0 eV from the measured one and its dE/dP 7 meV per GPa, though a soft crystal's error per GPa can be many times that."}, "notes": ["The slopes leave out spin–orbit coupling, which can change them.", "The remaining notes are on the crystal's structure and ground state.", "The gap in r²SCAN is typically 20 to 30% too narrow, by our tests.", "With spin–orbit coupling a gap in r²SCAN is usually too narrow, so it needn't be nearer the real one than the gap without."], "values": {"gap_slope_with_pressure_meV_per_GPa": 25.7, "gap_slope_with_log_volume_eV": -1.63, "least_direct_gap_slope_with_log_volume_eV": -1.66, "hydrostatic_bulk_modulus_GPa": 63.4}, "structure": {"cell": {"a": 7.212}, "sites": [["Ca", "8c", 0.25, 0.25, 0.25], ["Os", "4a", 0, 0, 0], ["H", "24e", 0.2375, 0, 0]], "relaxed_in": "r²SCAN", "starting_structure": "a calculated one from the Materials Project"}, "ground_state": {"method": "r²SCAN", "program": "dft", "energy_above_hull_meV_per_atom": 0, "band_gap_eV": 3.1, "band_gap_with_spin_orbit_eV": 2.94, "magnetic_order": "none"}, "notes_on_the_results": {"notes": ["With 2% less and more volume (steps of 0.02 in ln V), and the shape and atoms relaxed, the pressure changes by +1.32 and −1.22 GPa, which is a bulk modulus of 63.4 GPa.", "The r²SCAN gap changes by +32 meV when squeezed and by −33 meV when stretched, so dE/d ln V is −1.63 eV and dE/dP is 25.7 meV per GPa.", "The least direct gap changes by +33 meV when squeezed and by −33 meV when stretched, so its dE/d ln V is −1.66 eV and its dE/dP is 26.1 meV per GPa."]}, "run_times": {"this_property": ["r²SCAN relaxation in a fixed cell, 3 runs (9 atoms, 432 k-points): from 5 s (1 step) to 7 s (3 steps) on 4 vCPUs (Intel Xeon), summing to 19 s.", "r²SCAN single point with band energies, 3 runs (9 atoms, 5×5×5 k-mesh, bands at 21 k-points): 5 to 6 s each on 4 vCPUs (Intel Xeon), summing to 17 s.", "Together these used 2.4 vCPU-minutes."]}}